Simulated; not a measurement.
{"step": "W(cyclo[CCHCHCHCHCH])* → W* + cyclo[CCHCHCHCHCH]*", "face": "tetragonal WSi₂(112)", "about": "Part of a network of reactions for the thermal atomic layer deposition of WSi2 on itself. The slab was cut from the crystal at rev-vdW-DF2's lattice (a = 3.226, c = 7.858 Å), and is 8.4 Å thick, with its lowest 57% of atoms held and Si outermost. In rev-vdW-DF2 it had the lowest surface energy of 19 endings of 9 low-index faces that aren't polar, each in its smallest cell, at chemical potentials midway between those of the film's equilibria with its two neighbouring solids. In rev-vdW-DF2's tests of this slab with Cl, CO and an adatom, a finer k-mesh than the energies' moved an energy of adsorption by up to 0.005 eV (0.3%), a wider cell (where the site was the same) by 0.04 eV (2.4%), and more held layers by 0.09 eV (5.5%), where the percentages are of those energies' mean size. Its outer atoms shift off their symmetric places, in patterns that lie within 0.02 eV a cell of one another. The film is taken to be this form of the crystal, though it may grow in another, or be amorphous.", "method": "Plane-wave PAW DFT in our DFT code. rev-vdW-DF2 made the structures and vibrations, from starts that learned potentials proposed, and r²SCAN+rVV10, optB88-vdW and RPBE are single points on those structures. optB88-vdW is close kin to rev-vdW-DF2, so their agreement shows little, and RPBE has no dispersion, so it binds large fragments too weakly. A star marks what is adsorbed. Each fragment is alone in its cell on a clean face, where a film that grows is crowded and rough. Energies are electronic, with no zero-point energy unless they say so. The slab is W24Si60, with its lowest 48 atoms held, in a cell of 1.24 nm² by 27.5 Å, with a dipole correction. Its k-mesh is 2×2 shifted for structures and 3×3 for energies, which are extrapolated from a Gaussian smearing of 0.2 eV. Each energy had a search for lower electronic states. rev-vdW-DF2's also tested for a magnet, and the other methods have spin only where it found one. Wavenumbers are with the slab held still, so by the reduced mass the stretch of a bond to one of its atoms is too low, by up to about half where that atom is much the lighter. Reactants and products are each at their lowest found, and apart, from runs that aren't among those timed here. Atoms count as bonded within 1.22 times the sum of their covalent radii plus 0.1 Å, and hollows of different stacking aren't told apart.", "search": "The learned potential PET-MAD began 32 scans, and refined the lowest, which it also tried at 24 other places. Another learned potential climbed from 32 copies of the lowest tops. DFT tried 3 of the lowest paths, and a lower one may exist. Moves between sites and conformers are taken to be faster than the step. One calculator jumped between all these structures, which is the likely cause of any warning on its trajectory's energy.", "known_errors": ["Against 15 barriers of small molecules on Ru, Rh, Ir and NiAl, derived from measurements (three are those of functionals that match molecular beams, one of them RPBE), the mean absolute error was 0.41 eV (46% of the mean size) in rev-vdW-DF2, 0.50 (55%) in r²SCAN+rVV10, 0.35 (39%) in optB88-vdW and 0.16 (18%) in RPBE. On average rev-vdW-DF2 put the 7 from the gas 0.56 eV (77%) too low, the 5 splittings on the surface 0.29 eV (31%) too low and the 3 recombinations 0.28 eV (22%) too high. In rev-vdW-DF2, 29 differences between them of over 0.2 eV (0.87 on average) were 58% off, and 86% had the right sign. So rev-vdW-DF2 missed our pass mark (0.2 eV and 25%, with differences under 50% off and 85% right in sign). RPBE met it. Trends between faces are barely tested. No measured case had a halogen, a precursor or a large ligand, or was on Mo or a silicide.", "In all 26 whole reactions that were checked against tabulated enthalpies (of metal halides, carbonyls and RuO₄), all four methods put the way from the gaseous precursor to the film too far uphill, by a mean 1.6 to 1.9 eV a molecule (47% to 57% of the mean size). Their spread doesn't show this error, and how it's shared among the steps is unknown.", "A random 162 steps were searched again on PET-MAD alone, about three times as hard and from another seed. In rev-vdW-DF2 its top was over 0.1 eV lower (about 14% of a typical barrier) in 24, and that much higher in 11. Only 10 of the lower ones were converged saddles that lead to the products, and those were at most 0.5 eV lower.", "As a test of the program alone, VASP made r²SCAN+rVV10 single points on the same structures for 1099 steps of smaller fragments without spin. Its barriers differed from our DFT code's by a mean 0.004 eV (0.6% of their mean size), and by at most 0.03."], "outcome": "On the lowest proposed path DFT couldn't converge this step's saddle, so the barrier is only an estimate, which may be too high or too low. The top is no stationary point: DFT relaxed it with its reacting coordinates held where PET-MAD's path was highest, and with springs on any other bond within the adsorbate that was about to part. Its distances from the slab were held too, as a first relaxation slid away from that point or was otherwise unsound. ", "reaction_energy_eV": {"rev-vdW-DF2": 1.76, "r²SCAN+rVV10": 1.94, "optB88-vdW": 1.51, "RPBE": 1.16, "range": "0.78 eV, 49% of their mean size (0.43 eV without RPBE)", "signs": "agree"}, "in_rev-vdW-DF2": {"apart": {"W(cyclo[CCHCHCHCHCH])*": "W to 5 Si and 2 W; C to 1 Si", "W*": "W to 5 Si and 2 W", "cyclo[CCHCHCHCHCH]*": "C to 1 Si"}, "at_the_top": {"bonds_to_the_slab_Å": {"W1–Si(s)": [2.44, 2.46, 2.48, 2.49, 2.54], "W1–W(s)": [3.15, 3.18], "C2–Si(s)": [1.9]}, "own_bonds_Å": {"C2–C3": 1.41, "C3–C5": 1.39, "C5–C7": 1.4, "C7–C9": 1.4, "C2–C11": 1.4, "C9–C11": 1.4}, "bader_charge_e": -0.73, "bader_charges_e": {"W1": -0.04, "C2": -0.67, "C3": -0.04, "C5": -0.03, "C7": -0.02, "C9": -0.02, "C11": -0.02}, "work_function_eV": {"clean": 4.63, "with_it": 4.24}, "d_band_centre_of_the_bonded_atoms_when_clean_eV": -0.31, "largest_move_of_a_slab_atom_Å": 0.3, "wavenumbers_cm-1": "35 42 64 117 137 152 156 206 220 384 450 612 652 689 722 826 894 951 973 988 1017 1061 1069 1150 1173 1288 1325 1416 1461 1557 1568 3038 3043 3076 3085 3099", "structure_Å": "W1 0.00 0.00 0.61; C2 3.72 0.75 1.98; C3 3.13 1.88 2.56; H4 3.10 2.83 2.01; C5 2.55 1.81 3.83; H6 2.07 2.70 4.26; C7 2.59 0.62 4.55; H8 2.14 0.56 5.54; C9 3.22 -0.50 4.00; H10 3.27 -1.43 4.57; C11 3.77 -0.44 2.72; H12 4.22 -1.34 2.29; Si(s) -0.02 0.02 -1.83; W(s) 2.43 -0.76 -1.23; W(s) -0.82 2.48 -1.20; Si(s) 1.57 1.61 -0.44; Si(s) -1.62 -1.59 -0.51; Si(s) 0.79 -2.26 0.09; Si(s) -2.29 0.80 0.11; Si(s) 4.17 0.79 0.13"}}, "notes": ["Another path has a saddle in rev-vdW-DF2, at +1.03 eV from this top."], "run_times": ["a search for a fragment's poses with the learned potential PET-MAD (96 atoms): 753 s on 16 vCPUs (AMD EPYC).", "a search for a step's saddles with the learned potential PET-MAD (96 atoms): 2,349 s on 16 vCPUs (AMD EPYC).", "rev-vdW-DF2 search for a saddle and its ends in our DFT code, with the learned potential PET-MAD choosing the steps, 3 runs (96 atoms): 682 to 2,106 s each on 16 vCPUs (AMD EPYC).", "rev-vdW-DF2 relaxation of a slab in our DFT code (84 atoms): 26 s on 16 vCPUs (AMD EPYC).", "rev-vdW-DF2 single point on a slab in our DFT code, with a search for lower electronic states, 3 runs (84 to 96 atoms): 15 to 298 s each on 16 vCPUs (AMD EPYC).", "r²SCAN+rVV10 single point on a slab in our DFT code, with a search for lower electronic states, 2 runs (84 to 96 atoms): 90 to 123 s each on 16 vCPUs (AMD EPYC).", "optB88-vdW single point on a slab in our DFT code, with a search for lower electronic states, 2 runs (84 to 96 atoms): 30 to 41 s each on 16 vCPUs (AMD EPYC).", "RPBE single point on a slab in our DFT code, with a search for lower electronic states, 2 runs (84 to 96 atoms): 39 to 45 s each on 16 vCPUs (Intel Xeon).", "searches for saddles and their ends with a learned potential, and not DFT (96 atoms): 45 s on one shared H100.", "rev-vdW-DF2 relaxation of a held top in our DFT code, with the learned potential PET-MAD choosing the steps (96 atoms): 61 s on 16 vCPUs (AMD EPYC).", "rev-vdW-DF2 force constants of an adsorbate by finite differences in our DFT code, 2 runs (96 atoms): 552 to 962 s each on 16 vCPUs (AMD EPYC, Intel Xeon)."]}